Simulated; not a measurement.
{"formula": "CaTiIr2Si", "space_group": "I-4m2", "property": "relaxed structure and formation energy", "method": {"name": "r²SCAN", "program": "dft", "known_error": "On alloys and other crystals with few anions or none in our tests, it missed measured formation enthalpies by 0.05 eV per atom and volumes by 1.5% on average. Its competing phases and elements may have used any of our builds. Put on one zero, their energies agreed within 0.13 meV per atom in nine of ten, but about one magnetic run in fifty ended in another state."}, "notes": ["A learned potential took the relaxation's first steps, and DFT finished it. No distortion of lower symmetry was looked for, except any that an order of spins or orbitals brings, so the crystal may be unstable against one.", "The values with spin–orbit coupling rest on a further run, with no atom moved. All the others leave it out.", "The hull is built from a list of measured and predicted phases of these elements, in the same method. Most of those were relaxed by a learned potential and then loosely by DFT, which in a few left the potential's cell as it was.", "In our tests the cohesive energies of 22 transition metals missed by 0.4 eV per atom on average, and a compound carries its elements' errors in proportion.", "The states at the Fermi level are averaged over about 0.1 eV.", "Our list of phases has no other structure of this formula, so none was compared."], "structure": {"cell": {"a": 4.01, "c": 11.163}, "sites": [["Ca", "2a", 0, 0, 0], ["Ti", "2c", 0, 0.5, 0.25], ["Ir", "4e", 0, 0, 0.3814], ["Si", "2d", 0, 0.5, 0.75]], "relaxed_in": "r²SCAN", "before_relaxation": {"source": "a calculated one from the Open Quantum Materials Database", "space_group": "I-4m2", "cell": {"a": 4.036, "c": 11.202}, "sites": [["Ca", "2a", 0, 0, 0], ["Ti", "2c", 0, 0.5, 0.25], ["Ir", "4e", 0, 0, 0.3812], ["Si", "2d", 0, 0.5, 0.75]]}}, "values": {"formation_energy_eV_per_atom": -0.86, "energy_above_hull_meV_per_atom": 69, "cohesive_energy_eV_per_atom": 6.0, "band_gap_eV": 0.0, "states_at_fermi_level_per_eV_per_atom": 0.66, "unenhanced_sommerfeld_coefficient_mJ_per_K2_per_mol_of_atoms": 1.55, "density_g_per_cm3": 9.26, "volume_Å3_per_atom": 17.95, "magnetic_order": "none", "formation_energy_with_spin_orbit_eV_per_atom": -0.853, "band_gap_with_spin_orbit_eV": 0.0, "states_at_fermi_level_with_spin_orbit_per_eV_per_atom": 0.54, "dimensions_of_bonding": 3, "is_polar": false, "nearest_neighbours_Å": {"Ir–Si": 2.48, "Ti–Ir": 2.48, "Ca–Ir": 3.13}, "neighbours": {"Ca": "8 Ir at 3.13 Å, 4 Ti at 3.44 Å and 4 Si at 3.44 Å", "Ti": "4 Ir at 2.48 Å, 4 Si at 2.84 Å and 4 Ca at 3.44 Å [distorted cuboctahedron]", "Ir": "2 Ti at 2.48 Å, 2 Si at 2.48 Å, 1 Ir at 2.65 Å and 4 Ca at 3.13 Å", "Si": "4 Ir at 2.48 Å, 4 Ti at 2.84 Å and 4 Ca at 3.44 Å [distorted cuboctahedron]"}, "lowest_mixture_of_other_formulas": [{"formula": "TiIr", "space_group": "Cmmm", "share_of_atoms": 0.4, "formation_energy_eV_per_atom": -0.957, "structure_is_from": "OQMD"}, {"formula": "Ca3Ir4Si4", "space_group": "I-43m", "share_of_atoms": 0.367, "formation_energy_eV_per_atom": -0.969, "structure_is_from": "the Materials Project"}, {"formula": "Ca3Ir2Si2", "space_group": "Pbcm", "share_of_atoms": 0.233, "formation_energy_eV_per_atom": -0.819, "structure_is_from": "Alexandria"}], "energy_above_that_mixture_meV_per_atom": 69}, "notes_on_the_results": {"notes": ["The formation energy is relative to fcc Ca, ω-Ti (lower in r²SCAN than its usual form), fcc Ir and diamond Si.", "No lower state came from starting with parallel or opposed spins."]}, "run_times": {"relaxation_and_ground_state": ["The learned potential PET-MAD, first guess at the structure, which DFT may not use (5 atoms): 12 s on 4 vCPUs (AMD EPYC).", "r²SCAN single point, 10 runs: from 6 s (5 atoms, 400 k-points, light settings) to 23 s (10 atoms, 200 k-points, spin-polarised, light settings) on 4 vCPUs (AMD EPYC), summing to 1.9 min.", "r²SCAN single point (10 atoms, 288 k-points, spin-polarised, light settings): 17 s on 16 vCPUs (AMD EPYC).", "r²SCAN relaxation (5 atoms, 400 k-points, 5 steps): 13 s on 4 vCPUs (AMD EPYC).", "r²SCAN single point with band energies (5 atoms, 512 k-points, bands at 210 k-points): 18 s on 4 vCPUs (AMD EPYC).", "r²SCAN single point with density of states (5 atoms, 243 k-points, 1,944-point k-mesh for the density of states): 15 s on 4 vCPUs (AMD EPYC).", "r²SCAN+SOC single point with density of states (5 atoms, 243 k-points, 1,944-point k-mesh for the density of states): 14 s on 16 vCPUs (AMD EPYC).", "Together these used 20 vCPU-minutes."]}}